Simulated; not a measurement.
{"formula": "La3SbO7", "space_group": "Cmcm", "property": "surface energy and band edges", "of": {"face": "(1 0 0)", "termination": "La, with 3 O at 1.13 Å beneath it as cut"}, "method": {"name": "r²SCAN on a slab, with HSE06 for the band edges that are marked so", "program": "dft", "known_error": "In our tests on ten faces, ionisation energies were on average 0.4 eV off in HSE06 and 0.8 in r²SCAN, and up to 1.1 and 1.7 too low (MgO), and seven faces' affinities 0.3 and 0.4 eV off on average, and up to 0.9 and 1.2; the surface energy is untested."}, "notes": ["The cut breaks 20.3 La–O (2.35 to 2.51 Å) bonds per nm², for the two new faces together.", "The slab is bare and stoichiometric. A learned potential (PET-OMat) chose its cut and starting positions, from which r²SCAN relaxed it, with its middle held. A reconstruction may have been missed.", "The values leave out spin–orbit coupling.", "The remaining notes are on the crystal's structure and ground state.", "The gap in r²SCAN is typically 20 to 30% too narrow, by our tests."], "caution": "The crystal's structure or ground state is in some doubt; see the notes after the results.", "values": {"surface_energy_J_per_m2": 1.45, "ionisation_energy_eV": 3.04, "electron_affinity_eV": -0.6, "ionisation_energy_hse06_eV": 3.6, "electron_affinity_hse06_eV": -1.01, "tensile_surface_stress_averaged_over_directions_N_per_m": -0.1, "outer_atoms_move_out_from_slab_middle_A": {"La": -0.3}}, "structure": {"cell": {"a": 11.18, "b": 7.619, "c": 7.765}, "sites": [["La", "4a", 0, 0, 0], ["La", "8g", 0.2275, 0.2969, 0.25], ["Sb", "4b", 0, 0.5, 0], ["O", "4c", 0, 0.4241, 0.25], ["O", "8g", 0.1305, 0.0237, 0.25], ["O", "16h", 0.1243, 0.3167, 0.5346]], "relaxed_in": "r²SCAN", "starting_structure": "a calculated one from the Materials Project", "slab": {"atoms": 66, "thickness_A": 16.8, "surface_cell": {"a": 7.62, "b": 7.76, "gamma": 90.0}}}, "ground_state": {"method": "r²SCAN", "program": "dft", "energy_above_hull_meV_per_atom": 0, "magnetic_order": "none"}, "notes_on_the_results": {"notes": ["The slab's lowest empty level lies 1.1 eV below the crystal's conduction band. It isn't counted as a state of the face, since it is bound by under 0.7 eV, if at all, and so probably spreads into the vacuum.", "The remaining notes are on the crystal's structure and ground state.", "Learned potentials relaxed some other structures of this formula and put them higher, and DFT didn't calculate them, so one may still be lower."]}, "run_times": {"this_property": ["The learned potential PET-OMat, first guess at the structure, which DFT may not use (22 atoms): 11 s on 4 vCPUs (AMD EPYC).", "The learned potential PET-OMat, screening and relaxations of candidate slabs, 4 runs (at most 128 atoms): from 3.1 min (1 face) to 8.8 min (13 faces) on 16 vCPUs (AMD EPYC), summing to 21 min.", "r²SCAN single point, 12 runs: from 12 s (44 atoms, 24 k-points) to 4.0 min (66 atoms, 56 k-points, cell with vacuum) on 16 vCPUs (AMD EPYC), summing to 13 min.", "r²SCAN single point, 4 runs: from 15 s (22 atoms, 36 k-points) to 41 s (44 atoms, 9 k-points, cell with vacuum) on 4 vCPUs (AMD EPYC), summing to 97 s.", "r²SCAN relaxation in a fixed cell, 6 runs (cell with vacuum): from 40 s (44 atoms, 9 k-points, 8 steps) to 4.9 min (132 atoms, 6 k-points, 8 steps) on 16 vCPUs (AMD EPYC), summing to 10 min.", "r²SCAN single point with band energies, 3 runs (cell with vacuum): from 43 s (66 atoms, 9 k-points, bands at 16 k-points) to 6.3 min (132 atoms, 6 k-points, bands at 17 k-points) on 16 vCPUs (AMD EPYC), summing to 9.5 min.", "r²SCAN single point with band energies (22 atoms, 3×3×3 k-mesh, bands at 1 k-point): 10 s on 4 vCPUs (AMD EPYC).", "HSE06 single point with band energies (22 atoms, 3×3×3 k-mesh, bands at 3 k-points): 31 s on 16 vCPUs (AMD EPYC).", "HSE06 single point, 3 runs (cell with vacuum): from 13 min (44 atoms, 4 k-points) to 37 min (88 atoms, 2 k-points) on 16 vCPUs (AMD EPYC), summing to 73 min.", "Together these used 34 vCPU-hours.", "These runs were for 3 cuts of its faces together."]}}